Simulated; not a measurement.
{"formula": "BeO", "space_group": "P6_3mc", "property": "relaxed structure and ground state", "method": {"name": "PBE0", "program": "dft", "in_general": "The crystal is relaxed with density functional theory in a plane-wave PAW code, using PBE0, a hybrid functional with a quarter of exact exchange, with spin. DFT starts from a learned potential's guess (PET-MAD or PET-OMat) where that lies near the starting structure, and from the starting structure too where the guess goes far. A few collinear magnetic orders are tried wherever a moment survives, and the relaxation keeps the starting symmetry unless such an order lowers it. All this is at 0 K, for perfectly ordered crystals, without zero-point energy, spin–orbit coupling, a Hubbard U or long-range dispersion forces. Here r²SCAN relaxes each crystal first and searches its magnetic orders. PBE0 then relaxes it again on a coarser k-mesh, and its energy is corrected to the usual mesh by the change that r²SCAN shows between the two. In HSE06, where we tested it, that leaves an error of about 2 meV per atom in an insulator, and up to 20 in a metal. Where both functionals give a crystal no moments and a gap of over 0.15 eV, and r²SCAN shows that the coarser mesh displaces its structure, that is corrected in the same way."}, "structure": {"cell": {"a": 2.686, "c": 4.36}, "sites": [["Be", "2b", "1/3", "2/3", 0], ["O", "2b", "1/3", "2/3", 0.3779]], "relaxed_in": "PBE0", "starting_structure": "a measured one from the Crystallography Open Database", "before_relaxation": {"space_group": "P6_3mc", "cell": {"a": 2.698, "c": 4.38}, "sites": [["Be", "2b", "1/3", "2/3", 0], ["O", "2b", "1/3", "2/3", 0.378]]}}, "values": {"volume_Å3_per_atom": 6.81, "density_g_per_cm3": 3.05, "formation_energy_eV_per_atom": -2.869, "band_gap_eV": 10.39, "least_direct_gap_eV": 10.39, "magnetic_order": "none"}, "measured": ["Measured at an unlisted temperature: a = 2.698 Å and c = 4.380 Å (Wyckoff, Crystal Structures, volume 1, 1963; COD 9008861). The relaxed volume is 1.3% smaller. In the measured cell, the relaxed fractional coordinates put every atom within 0.01 Å of its measured place."], "notes_on_the_results": {"notes": ["Relaxed BeO: space group P6_3mc, 4 atoms in the primitive cell, 6.81 Å³ per atom, 3.05 g/cm³", "Neighbours: Be has 4 O (3 at 1.64 and 1 at 1.65 Å) [BeO₄ tetrahedron]. O has 4 Be (3 at 1.64 and 1 at 1.65 Å). The shortest Be–Be distance is 2.68 Å.", "Formation energy: −2.869 eV per atom, from hcp Be (space group P6_3/mmc) and O₂ molecules.", "Magnetism: no moments.", "r²SCAN had relaxed the crystal to 6.85 Å³ per atom.", "Band gap (PBE0): 10.39 eV, direct, at Γ. On this structure r²SCAN's gap is 8.61 eV, and direct."]}, "run_times": {"this_calculation": ["r²SCAN single point, 4 runs (4 atoms): from 1 s (144 k-points) to 5 s (486 k-points, spin-polarised) on 4 vCPUs (Intel Xeon), summing to 11 s.", "r²SCAN relaxation (4 atoms, 486 k-points, 5 steps): 2 s on 4 vCPUs (AMD EPYC 9R45).", "PBE0 relaxation (4 atoms, 144 k-points, 4 steps): 9 s on 16 vCPUs (Intel Xeon).", "r²SCAN single point with band energies, 2 runs (4 atoms, 486 k-points): 1 s (bands at 3 k-points) and 2 s (bands at 174 k-points) on 4 vCPUs (Intel Xeon).", "PBE0 single point (4 atoms, 245 k-points): 2 s on 16 vCPUs (Intel Xeon).", "Together these used 4.0 vCPU-minutes."]}}